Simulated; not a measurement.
{"formula": "Zr2InGa2", "space_group": "P4/mbm", "property": "Bader charges", "method": {"name": "r²SCAN, with Bader's analysis of the density", "program": "our DFT code", "known_error": "In our tests on over 100 crystals, our DFT code's and VASP's mean charges of an element differed by 0.01 e in the median, and by about 0.3 e at most, in perchlorates, where our DFT code's match a calculation with all the electrons."}, "notes": ["A Bader charge is not an oxidation state: in a salt it's usually smaller, and in an alloy it also counts how the atoms share the space.", "Our own script averages the atoms' charges, and gives any maximum of the density on a bond between two like atoms of a non-metal or metalloid to those atoms.", "Electrons between the atoms, as in an electride, count as an atom's unless the density has a maximum there."], "values": {"mean_charges_e": {"Zr": 1.32, "In": -0.35, "Ga": -1.15}, "mean_basin_volumes_Å3": {"Zr": 16.4, "In": 23.1, "Ga": 20.4}}, "structure": {"cell": {"a": 6.957, "c": 3.998}, "sites": [["Zr", "4g", 0.177, 0.677, 0], ["In", "2b", 0, 0, 0.5], ["Ga", "4h", 0.3766, 0.8766, 0.5]], "relaxed_in": "r²SCAN", "starting_structure": "a calculated one from the Alexandria database"}, "ground_state": {"method": "r²SCAN", "program": "our DFT code", "energy_above_hull_meV_per_atom": 30, "magnetic_order": "none"}, "run_times": {"this_property": ["Our DFT code, r²SCAN single point with Bader charges (10 atoms, 448 k-points): 30 s on 4 vCPUs (AMD EPYC)."]}}